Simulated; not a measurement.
{"formula": "CdGa2Se3S", "space_group": "P1", "property": "band gap", "method": {"name": "HSE06, without phonons or spin–orbit coupling, but for the values that name the coupling", "program": "dft", "known_error": "In our tests on 150 semiconductors to which it gave 1 to 4 eV, HSE06 missed the measured gap by 0.3 eV on average, and was up to about 1 eV too narrow in ionic ones."}, "notes": ["In our tests on 16 gaps under 4 eV, HSE06 with the coupling was 0.2 eV narrower than measured on average, and it can be 1 eV narrower in an ionic crystal."], "values": {"band_gap_eV": 2.62, "gap_type": "direct", "valence_top_at": "Γ", "conduction_bottom_at": "Γ", "least_direct_gap_eV": 2.62, "band_gap_with_spin_orbit_eV": 2.52}, "structure": {"cell": {"a": 5.689, "b": 5.741, "c": 6.632, "alpha": 115.45, "beta": 114.57, "gamma": 90.68}, "sites": [["Cd", "1a", 0, 0, 0], ["Ga", "1a", 0.247, 0.7364, 0.4914], ["Ga", "1a", 0.4892, 0.4904, -0.0013], ["Se", "1a", 0.1112, 0.5757, 0.7169], ["Se", "1a", 0.5972, 0.1299, 0.7176], ["Se", "1a", 0.8593, 0.8704, 0.2773], ["S", "1a", 0.3916, 0.3996, 0.2633]], "relaxed_in": "r²SCAN+rVV10", "starting_structure": "a calculated one from the Open Quantum Materials Database"}, "ground_state": {"method": "r²SCAN+rVV10", "program": "dft", "energy_above_hull_meV_per_atom": 3, "band_gap_eV": 2.11, "magnetic_order": "none"}, "notes_on_the_results": {"notes": ["The gap with spin–orbit coupling is HSE06's, less the 0.10 eV that the coupling takes from the gap in r²SCAN on this structure."]}, "run_times": {"this_property": ["HSE06 single point with band energies (7 atoms, 4×4×4 k-mesh, bands at 1 k-point): 35 s on 16 vCPUs (Intel Xeon).", "r²SCAN single point (7 atoms, 4×4×4 k-mesh): 18 s on 4 vCPUs (Intel Xeon).", "r²SCAN single point (7 atoms, 280 k-points): 24 s on 16 vCPUs (Intel Xeon).", "r²SCAN single point with band energies (7 atoms, 4×4×4 k-mesh, bands at 202 k-points): 19 s on 16 vCPUs (Intel Xeon).", "r²SCAN single point with band energies (7 atoms, 4×4×4 k-mesh, bands at 7 k-points): 20 s on 4 vCPUs (Intel Xeon).", "r²SCAN+SOC single point with band energies (7 atoms, 4×4×4 k-mesh, with a search for the band edges over many further k-points): 44 s on 16 vCPUs (Intel Xeon).", "Together these used 35 vCPU-minutes.", "Of these, the runs added for a study of the band edges with spin–orbit coupling (methods run: r²SCAN, r²SCAN+SOC) used 26 vCPU-minutes.", "A calculation may also rest on runs that weren't added for it."]}}